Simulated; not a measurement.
{"formula": "Rb2HgHCl5", "space_group": "Cmc2_1", "property": "Bader charges", "method": {"name": "r²SCAN+rVV10, with Bader's analysis of the density", "program": "our DFT code", "known_error": "In our tests on over 100 crystals, our DFT code's and VASP's mean charges of an element differed by 0.01 e in the median, and by about 0.3 e at most, in perchlorates, where our DFT code's match a calculation with all the electrons."}, "notes": ["Sites are numbered by element in the order of the structure's list, and are given only where an element's atoms differ by 0.05 e or more.", "A Bader charge is not an oxidation state: in a salt it's usually smaller, and in an alloy it also counts how the atoms share the space.", "Our own script averages the atoms' charges, and gives any maximum of the density on a bond between two like atoms of a non-metal or metalloid to those atoms.", "The values leave out spin–orbit coupling.", "The remaining notes are on the crystal's structure and ground state.", "The gap of a halide in r²SCAN+rVV10 is typically 25 to 35% too narrow, by our tests."], "values": {"mean_charges_e": {"Rb": 0.86, "Hg": 0.93, "H": 0.4, "Cl": -0.61}, "charges_of_unlike_sites_e": {"Cl1": -0.55, "Cl2": -0.61, "Cl3": -0.7, "Cl4": -0.67, "Cl5": -0.53}, "mean_basin_volumes_Å3": {"Rb": 26.9, "Hg": 21.8, "H": 2.8, "Cl": 33.2}}, "structure": {"cell": {"a": 4.447, "b": 16.781, "c": 13.131}, "sites": [["Rb", "4a", 0, 0.1295, 0], ["Rb", "4a", 0, 0.1315, 0.3423], ["Hg", "4a", 0, 0.1667, 0.6542], ["H", "4a", 0, 0.4271, 0.3524], ["Cl", "4a", 0, 0.0246, 0.6672], ["Cl", "4a", 0, 0.3123, 0.6693], ["Cl", "4a", 0, 0.32, 0.0173], ["Cl", "4a", 0, 0.3244, 0.3145], ["Cl", "4a", 0, 0.4975, 0.4088]], "relaxed_in": "r²SCAN+rVV10", "starting_structure": "a calculated one from the Alexandria database"}, "ground_state": {"method": "r²SCAN+rVV10", "program": "our DFT code", "energy_above_hull_meV_per_atom": 29, "magnetic_order": "none"}, "run_times": {"this_property": ["Our DFT code, r²SCAN+rVV10 single point with Bader charges (18 atoms, 96 k-points): 12 s on 16 vCPUs (AMD EPYC)."]}}